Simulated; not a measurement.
{"material": "amorphous Ca₀.₅Si₀.₅O₁.₂₉N₀.₁₄ on 4H-SiC", "family": "amorphous insulators on GaN and silicon carbide", "design": {"channel": "4H-SiC", "host": "Si", "guest": "Ca", "share": 0.5, "nitrogen": 0.1}, "what": "one cell of amorphous Ca₀.₅Si₀.₅O₁.₂₉N₀.₁₄", "formula": "Ca24N6O63Si24", "method": "Quenched from the melt with the learned potential PET-MAD, which also gave the vibrations, and relaxed with its cell in r²SCAN (our DFT code). The gap with vibrations is from one snapshot, so its difference from the gap at rest is noisy. A gap is at Γ. It passes over one filled level for every 20 anions, and up to as many empty ones that are spread over fewer than ten atoms. The optical permittivity is from r²SCAN in VASP.", "check_against_measurements": {"summary": "Barriers for holes were compared with 18 photoemission values from three groups, mostly of simple oxides on GaN. A change of insulator within one group's values was 0.63 eV off, against 1.03 eV for predicting no change, but among the metal oxides alone it was hardly better than predicting no change. Barriers for electrons failed the same check (1.6 eV off, no better than no change), and oxynitrides, the interface's own dipole and the other properties are unchecked.", "properties": {"barrier for holes": {"bar": "missed, with an error in a change of 0.63 eV, where 0.5 was allowed and predicting no change gives 1.03", "least_change_taken_as_resolved": "0.65 eV"}}, "failed": {"barrier for electrons": "an error in a change of 1.63 eV, against a bar of 0.50 and 1.60 for predicting no change"}}, "known_limit": "Against 12 measured cases on GaN and SiC, ten of this method's conduction edges were within about 0.8 eV, as often high as low. MgO's was about 3 eV too low, and that of an oxide of Al and Ti 1.5 eV too high. So a change in the barrier for electrons between insulators was no better than predicting none.", "caveats": ["By our own rule, a cell is partly crystallised if its cations' strongest Bragg peak is over half a perfect crystal's. Glassy ones have 0.15 to 0.4 of it, and some lie between.", "The hybrid's gaps of these glasses can miss those of real films by about 2 eV either way. Silica's is 9.9 eV against a measured 8.9 (Afanas'ev and Stesmans, 2000), and MgO's barriers on GaN are 2.3 eV for holes and 0.1 for electrons, against a measured 1.2 and 2.8 (Supardan and colleagues, 2019)."], "quench_ps": 13.8, "partly_crystallised": false, "density_g_cm3": 2.595, "optical_permittivity_zz": 2.636, "gap_ev": {"r2scan": 4.215, "hse06": 5.192, "dielectric_dependent_pbe0": 7.08, "dielectric_dependent_pbe0_with_vibrations": 6.966}, "cations": {"Ca": {"anions_around": 5.708, "median_bond_angstrom": 2.372}, "Si": {"anions_around": 4.0, "median_bond_angstrom": 1.649}}, "largest_force_left_ev_angstrom": 0.097, "structure_from_learned_potential": {"lattice_angstrom": [[12.107, 0.0, 0.0], [0.0, 12.107, 0.0], [0.0, 0.0, 12.107]], "sites_fractional": [["O", 0.4445, 0.8269, 0.3134], ["Ca", 0.8827, 0.8516, 0.9779], ["O", 0.1172, 0.5812, 0.8844], ["O", 0.1259, 0.1368, 0.0401], ["Ca", 0.7994, 0.5003, 0.3037], ["O", 0.0444, 0.1276, 0.8332], ["Ca", 0.592, 0.2475, 0.6241], ["Si", 0.4963, 0.6406, 0.7275], ["O", 0.4853, 0.0358, 0.1958], ["Ca", 0.7223, 0.9891, 0.713], ["O", 0.4409, 0.3419, 0.5482], ["O", 0.8031, 0.9535, 0.4369], ["N", 0.4834, 0.5457, 0.4432], ["Si", 0.7174, 0.0623, 0.4501], ["O", 0.9279, 0.75, 0.1216], ["O", 0.7912, 0.2774, 0.678], ["O", 0.6046, 0.5227, 0.0478], ["O", 0.5872, 0.2879, 0.0022], ["Si", 0.5261, 0.0967, 0.3044], ["Si", 0.4914, 0.0172, 0.5351], ["O", 0.5237, 0.2617, 0.7965], ["O", 0.5867, 0.7302, 0.6661], ["O", 0.8151, 0.4913, 0.6709], ["O", 0.3965, 0.744, 0.7057], ["O", 0.635, 0.4257, 0.5622], ["Ca", 0.3305, 0.2878, 0.3864], ["Si", 0.8212, 0.6807, 0.1574], ["O", 0.0677, 0.671, 0.6114], ["Ca", 0.8456, 0.7524, 0.4425], ["Ca", 0.0948, 0.7731, 0.2307], ["O", 0.7212, 0.4059, 0.8501], ["Si", 0.9125, 0.0228, 0.4969], ["O", 0.3209, 0.5325, 0.9648], ["Ca", 0.7579, 0.4054, 0.0371], ["Si", 0.5803, 0.2004, 0.9031], ["O", 0.3937, 0.9141, 0.9584], ["O", 0.1293, 0.9597, 0.243], ["Ca", 0.1143, 0.2732, 0.16], ["O", 0.2903, 0.815, 0.1673], ["Si", 0.0944, 0.0691, 0.3149], ["O", 0.1469, 0.4268, 0.0353], ["O", 0.0347, 0.9587, 0.9626], ["O", 0.2053, 0.9784, 0.6573], ["Si", 0.4411, 0.9958, 0.8635], ["O", 0.5158, 0.6405, 0.8569], ["Si", 0.7931, 0.0658, 0.9408], ["O", 0.4037, 0.087, 0.6066], ["Ca", 0.0303, 0.9616, 0.762], ["N", 0.4678, 0.5165, 0.6787], ["Ca", 0.217, 0.7926, 0.654], ["Si", 0.476, 0.5417, 0.3075], ["O", 0.2405, 0.2035, 0.673], ["O", 0.9123, 0.9717, 0.618], ["O", 0.1027, 0.533, 0.4409], ["N", 0.6238, 0.061, 0.5535], ["Si", 0.4035, 0.7556, 0.2089], ["Ca", 0.4095, 0.7216, 0.4591], ["O", 0.2292, 0.719, 0.4799], ["O", 0.4302, 0.4311, 0.249], ["O", 0.1182, 0.5804, 0.229], ["O", 0.5114, 0.0883, 0.9361], ["O", 0.8023, 0.6863, 0.2865], ["Ca", 0.0227, 0.5703, 0.073], ["Si", 0.4996, 0.4653, 0.5519], ["O", 0.025, 0.0228, 0.4277], ["N", 0.4885, 0.7285, 0.1014], ["O", 0.0225, 0.7354, 0.4042], ["Si", 0.2055, 0.478, 0.9237], ["Si", 0.5003, 0.8354, 0.6854], ["O", 0.9403, 0.3979, 0.8102], ["Ca", 0.3562, 0.3371, 0.721], ["Ca", 0.3189, 0.9694, 0.2879], ["Ca", 0.5656, 0.3269, 0.1817], ["O", 0.2132, 0.1297, 0.3403], ["O", 0.8981, 0.1351, 0.9942], ["O", 0.844, 0.5519, 0.1195], ["O", 0.7356, 0.9847, 0.0282], ["O", 0.3379, 0.0612, 0.8077], ["O", 0.472, 0.8842, 0.5605], ["Ca", 0.5635, 0.9247, 0.0723], ["Si", 0.8172, 0.3872, 0.7636], ["Ca", 0.0826, 0.2781, 0.7464], ["Si", 0.0283, 0.095, 0.9612], ["O", 0.5905, 0.586, 0.2465], ["O", 0.1284, 0.7351, 0.0336], ["O", 0.8219, 0.3678, 0.4852], ["Si", 0.0962, 0.4786, 0.3168], ["O", 0.7781, 0.582, 0.479], ["N", 0.8308, 0.146, 0.4858], ["O", 0.7431, 0.3461, 0.2135], ["O", 0.9814, 0.4153, 0.2854], ["O", 0.4583, 0.0338, 0.4067], ["O", 0.1978, 0.391, 0.2928], ["O", 0.1984, 0.7897, 0.8383], ["Ca", 0.9824, 0.5777, 0.7405], ["Ca", 0.2824, 0.5071, 0.1573], ["Ca", 0.2047, 0.934, 0.0366], ["Si", 0.1055, 0.6644, 0.4815], ["O", 0.2138, 0.398, 0.8192], ["O", 0.9815, 0.7382, 0.8558], ["O", 0.7057, 0.7174, 0.0941], ["O", 0.01, 0.1548, 0.2574], ["N", 0.5315, 0.9341, 0.7733], ["O", 0.3765, 0.6331, 0.2706], ["O", 0.9943, 0.2651, 0.5861], ["Ca", 0.3714, 0.7225, 0.9419], ["Ca", 0.8698, 0.2556, 0.3063], ["O", 0.8417, 0.9836, 0.8446], ["O", 0.4901, 0.2225, 0.3131], ["Ca", 0.5411, 0.4576, 0.889], ["Si", 0.7598, 0.4751, 0.5487], ["Si", 0.2865, 0.0803, 0.6829], ["Si", 0.8683, 0.262, 0.5627], ["Si", 0.5934, 0.6373, 0.1155], ["Si", 0.1065, 0.721, 0.9037], ["O", 0.7049, 0.1474, 0.8729], ["O", 0.6609, 0.0861, 0.3308]]}, "structure_after_r2scan": {"lattice_angstrom": [[11.547, -0.221, 0.146], [-0.221, 11.839, -0.145], [0.146, -0.145, 12.778]], "sites_fractional": [["O", 0.4628, 0.8184, 0.3006], ["Ca", 0.8723, 0.8423, 0.9889], ["O", 0.1484, 0.585, 0.86], ["O", 0.1435, 0.1277, 0.0531], ["Ca", 0.768, 0.5024, 0.3035], ["O", 0.0693, 0.1258, 0.8516], ["Ca", 0.5455, 0.2505, 0.6275], ["Si", 0.4657, 0.6321, 0.6906], ["O", 0.501, 0.0524, 0.2205], ["Ca", 0.7402, 0.0474, 0.7301], ["O", 0.4142, 0.3578, 0.5306], ["O", 0.8186, 0.9512, 0.461], ["N", 0.5233, 0.5155, 0.3902], ["Si", 0.7325, 0.0621, 0.4705], ["O", 0.9436, 0.7611, 0.1365], ["O", 0.7912, 0.2716, 0.6849], ["O", 0.6116, 0.5637, 0.9955], ["O", 0.5789, 0.293, 0.0059], ["Si", 0.538, 0.0942, 0.3362], ["Si", 0.499, 0.0074, 0.5496], ["O", 0.5406, 0.2474, 0.8022], ["O", 0.5843, 0.7205, 0.686], ["O", 0.8058, 0.4921, 0.6754], ["O", 0.3883, 0.7491, 0.734], ["O", 0.612, 0.4403, 0.5758], ["Ca", 0.3238, 0.296, 0.3701], ["Si", 0.8256, 0.6916, 0.1695], ["O", 0.0967, 0.6413, 0.6009], ["Ca", 0.8335, 0.7532, 0.4464], ["Ca", 0.0904, 0.77, 0.2614], ["O", 0.7181, 0.4037, 0.8563], ["Si", 0.9322, 0.031, 0.5142], ["O", 0.3293, 0.521, 0.9723], ["Ca", 0.7393, 0.421, 0.0393], ["Si", 0.5873, 0.2022, 0.9101], ["O", 0.3844, 0.9113, 0.9558], ["O", 0.1277, 0.9591, 0.2541], ["Ca", 0.0773, 0.27, 0.1463], ["O", 0.2831, 0.8071, 0.1862], ["Si", 0.0997, 0.0728, 0.3242], ["O", 0.1269, 0.4353, 0.0212], ["O", 0.041, 0.9493, 0.9687], ["O", 0.2071, 0.9884, 0.6615], ["Si", 0.4413, 0.9967, 0.8687], ["O", 0.4475, 0.5415, 0.7785], ["Si", 0.8035, 0.0679, 0.9554], ["O", 0.4137, 0.0897, 0.6139], ["Ca", 0.0404, 0.961, 0.7715], ["N", 0.4213, 0.5794, 0.5772], ["Ca", 0.2267, 0.7995, 0.6361], ["Si", 0.4877, 0.5203, 0.2671], ["O", 0.2564, 0.2197, 0.681], ["O", 0.9291, 0.9987, 0.6344], ["O", 0.1269, 0.5271, 0.4198], ["N", 0.6334, 0.0615, 0.5675], ["Si", 0.4062, 0.7491, 0.2034], ["Ca", 0.4234, 0.7001, 0.4333], ["O", 0.2351, 0.7346, 0.4586], ["O", 0.4304, 0.4069, 0.2139], ["O", 0.1071, 0.5779, 0.2198], ["O", 0.5133, 0.0873, 0.948], ["O", 0.7933, 0.6972, 0.2907], ["Ca", 0.0193, 0.5908, 0.0622], ["Si", 0.4917, 0.4748, 0.5113], ["O", 0.0447, 0.0248, 0.4396], ["N", 0.4857, 0.7374, 0.091], ["O", 0.0151, 0.72, 0.4199], ["Si", 0.2078, 0.4757, 0.9199], ["Si", 0.5061, 0.8345, 0.7047], ["O", 0.9433, 0.4046, 0.8031], ["Ca", 0.3039, 0.4156, 0.671], ["Ca", 0.3197, 0.9556, 0.3107], ["Ca", 0.5545, 0.2651, 0.1804], ["O", 0.2282, 0.1289, 0.3455], ["O", 0.9167, 0.1374, 0.0066], ["O", 0.8405, 0.5599, 0.1308], ["O", 0.7375, 0.9914, 0.0409], ["O", 0.343, 0.0637, 0.8092], ["O", 0.4732, 0.8743, 0.5826], ["Ca", 0.555, 0.9401, 0.0795], ["Si", 0.8119, 0.3886, 0.7663], ["Ca", 0.0811, 0.2722, 0.756], ["Si", 0.0474, 0.0876, 0.97], ["O", 0.5986, 0.5727, 0.1974], ["O", 0.1765, 0.746, 0.9933], ["O", 0.8067, 0.3658, 0.5008], ["Si", 0.086, 0.4758, 0.3048], ["O", 0.7708, 0.5826, 0.4861], ["N", 0.8506, 0.1517, 0.4975], ["O", 0.7295, 0.3363, 0.2073], ["O", 0.9575, 0.4178, 0.2992], ["O", 0.4696, 0.0123, 0.4245], ["O", 0.1806, 0.3809, 0.267], ["O", 0.1249, 0.7897, 0.7862], ["Ca", 0.9893, 0.5784, 0.7366], ["Ca", 0.2735, 0.494, 0.1442], ["Ca", 0.2048, 0.9302, 0.0617], ["Si", 0.1165, 0.654, 0.4756], ["O", 0.2215, 0.3879, 0.8254], ["O", 0.9662, 0.6923, 0.9069], ["O", 0.7192, 0.7373, 0.097], ["O", 0.0088, 0.1559, 0.2749], ["N", 0.5425, 0.9387, 0.7851], ["O", 0.3843, 0.6169, 0.2523], ["O", 0.0045, 0.2982, 0.5968], ["Ca", 0.3706, 0.7127, 0.9369], ["Ca", 0.8493, 0.251, 0.316], ["O", 0.8448, 0.9835, 0.8594], ["O", 0.5044, 0.222, 0.3535], ["Ca", 0.5151, 0.4364, 0.8974], ["Si", 0.7494, 0.4788, 0.5586], ["Si", 0.2939, 0.0925, 0.6927], ["Si", 0.8742, 0.2731, 0.572], ["Si", 0.5994, 0.6524, 0.09], ["Si", 0.105, 0.7176, 0.889], ["O", 0.7217, 0.157, 0.8949], ["O", 0.6797, 0.0844, 0.3553]]}, "run_times": ["r²SCAN and HSE06 on the channel's crystal in our DFT code (8 atoms): 8 s on 16 vCPUs (Intel Xeon).", "melt, quench and vibrations of the glass with PET-MAD, 6 runs (117 atoms): 1,883 to 2,246 s each on 4 vCPUs (AMD EPYC).", "r²SCAN relaxation of the glass in our DFT code, 6 runs (117 atoms): 267 to 986 s each on 16 vCPUs (Intel Xeon).", "levels of the glass in our DFT code, once with HSE06 and twice with dielectric-dependent PBE0, 6 runs (117 atoms): 389 to 621 s each on 16 vCPUs (Intel Xeon).", "melt and quench of the insulator on the channel with PET-MAD, 10 runs (291 atoms): 505 to 1,709 s each on 16 vCPUs (AMD EPYC, Intel Xeon).", "r²SCAN relaxation of the stack in our DFT code, 10 runs (387 atoms): 194 to 575 s each on 16 vCPUs (Intel Xeon)."]}